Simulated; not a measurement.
{"formula": "LaZn11Al", "space_group": "C2/m", "property": "electric field gradients and quadrupole couplings", "method": {"name": "r²SCAN", "program": "dft", "known_error": "In our tests on 74 crystals, 83 quadrupole couplings of various elements lay typically 10% from the measured ones, and within 25% four times in five, though small ones can be far off."}, "notes": ["The gradients are for atoms at rest. Vzz is the tensor's principal value of largest size. A coupling is the size of eQVzz/h, for the isotope's tabulated quadrupole moment Q (Stone, IAEA, INDC(NDS)-0833, 2021). A site's number counts its element's sites in the structure's order.", "At La, Zn1, Zn2, Zn3 and Zn4, a coarser mesh of k-points may change the gradient by up to a quarter, or by 0.04 × 10²¹ V/m² where it is small."], "caution": "Some of these results are doubtful; see the notes after them.", "structure": {"cell": {"a": 5.223, "b": 12.582, "c": 6.796, "beta": 112.31}, "sites": [["La", "2a", 0, 0, 0], ["Zn", "2d", 0, 0.5, 0.5], ["Zn", "4e", 0.25, 0.25, 0], ["Zn", "8j", 0.1091, 0.3861, 0.2236], ["Zn", "8j", 0.1788, 0.179, 0.3566], ["Al", "2c", 0, 0, 0.5]], "relaxed_in": "r²SCAN", "starting_structure": "a calculated one from the Alexandria database"}, "values": {"sites": {"La": {"Vzz_1e21_V_per_m2": 2.44, "asymmetry": 0.32, "isotope": "139La", "quadrupole_coupling_size_MHz": 12.1, "highest_NQR_line_MHz": 2.57}, "Zn1": {"Vzz_1e21_V_per_m2": -1.73, "asymmetry": 0.69, "isotope": "67Zn", "quadrupole_coupling_size_MHz": 5.09, "highest_NQR_line_MHz": 1.42}, "Zn2": {"Vzz_1e21_V_per_m2": -1.52, "asymmetry": 0.78, "isotope": "67Zn", "quadrupole_coupling_size_MHz": 4.49, "highest_NQR_line_MHz": 1.23}, "Zn3": {"Vzz_1e21_V_per_m2": 1.53, "asymmetry": 0.3, "isotope": "67Zn", "quadrupole_coupling_size_MHz": 4.53, "highest_NQR_line_MHz": 1.34}, "Zn4": {"Vzz_1e21_V_per_m2": -3.66, "asymmetry": 0.89, "isotope": "67Zn", "quadrupole_coupling_size_MHz": 10.8, "highest_NQR_line_MHz": 2.9}, "Al": {"Vzz_1e21_V_per_m2": -0.87, "asymmetry": 0.56, "Vzz_axis": "at 59° to its shortest bond (to Zn)", "isotope": "27Al", "quadrupole_coupling_size_MHz": 3.09, "highest_NQR_line_MHz": 0.878}}}, "ground_state": {"method": "r²SCAN", "program": "dft", "energy_above_hull_meV_per_atom": 42, "magnetic_order": "none"}, "notes_on_the_results": {"notes": ["By Löwdin's projections, Al's p orbital along the axis of Vzz holds 1.12 electrons, and the two across it 1.16 each on average. These counts move charge from anions to cations, so they compare only between sites with like neighbours, and to about 0.03 electron. In our tests an imbalance of under 0.2 electron followed the gradient poorly.", "Where the asymmetry is near 1, Vzz's sign and axis say little."]}, "run_times": {"this_property": ["r²SCAN single point with electric field gradients, 2 runs (13 atoms): 21 s (450 k-points) and 31 s (900 k-points) on 16 vCPUs (AMD EPYC).", "r²SCAN single point (13 atoms, 450 k-points): 24 s on 16 vCPUs (AMD EPYC).", "Together these used 20 vCPU-minutes."]}}